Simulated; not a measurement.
{"formula": "SrFeCmHfO6", "space_group": "F-43m", "property": "relaxed structure and formation energy", "method": {"name": "r²SCAN+U (U = 2.5 eV on Fe)", "program": "dft", "known_error": "On oxides and halides with a U in our tests, it missed measured formation enthalpies by 0.03 eV per atom and volumes by 1% on average."}, "notes": ["DFT took every step of the relaxation. No distortion of lower symmetry was looked for, except any that an order of spins or orbitals brings, so the crystal may be unstable against one.", "The values with spin–orbit coupling rest on a further run, with no atom moved and the spins started along c. All the others leave it out. With Pa to Cm we haven't tested the coupling's effect on the formation energy against measurement, and it can differ much between functionals and between programs.", "The hull is built from a list of measured and predicted phases of these elements, in the same method. Most of those were relaxed by a learned potential and then loosely by DFT, which in a few left the potential's cell as it was.", "The energies of the metals with a U, and of O₂, F₂ and Cl₂, each have a shift that is fitted to measured formation enthalpies.", "The density takes Cm's mass number as 247.", "Our list of phases has no other structure of this formula, so none was compared.", "Nearly all the compounds of Cm from which the hull is built are copies of like elements' compounds, so a missing competing phase is likelier than usual.", "Curium has no stable isotope, so this crystal is radioactive.", "Its gap is called direct or indirect in the zone of the magnetic cell, which is twice as large as the crystal's primitive cell and folds its bands.", "In our tests on oxides, the gap in r²SCAN with a U missed measured ones by 0.5 eV on average, and was about as often too wide as too narrow.", "With spin–orbit coupling a gap in r²SCAN+U is usually too narrow, so it needn't be nearer the real one than the gap without.", "r²SCAN+U can choose the wrong magnetic order, or give one to a crystal that really has none."], "values": {"formation_energy_eV_per_atom": -3.052, "energy_above_hull_meV_per_atom": 177, "band_gap_eV": 2.41, "gap_is_direct": true, "least_direct_gap_eV": 2.41, "density_g_per_cm3": 8.59, "volume_Å3_per_atom": 12.85, "magnetic_order": "antiferromagnetic", "kind_of_order_is_decided_in_this_method": true, "net_moment_μB_per_formula_unit": 0.0, "formation_energy_with_spin_orbit_eV_per_atom": -3.039, "band_gap_with_spin_orbit_eV": 2.14, "dimensions_of_bonding": 3, "is_polar": false, "nearest_neighbours_Å": {"Fe–O": 1.97, "Hf–O": 2.03, "Cm–O": 2.83, "Sr–O": 2.83}, "neighbours": {"Sr": "12 O at 2.83 Å [SrO₁₂ cuboctahedron]", "Fe": "6 O at 1.97 Å [FeO₆ octahedron]", "Cm": "12 O at 2.83 Å [CmO₁₂ cuboctahedron]", "Hf": "6 O at 2.03 Å [HfO₆ octahedron]", "O": "1 Fe at 1.97 Å, 1 Hf at 2.03 Å (Fe–O–Hf 180°), 2 Sr at 2.83 Å and 2 Cm at 2.83 Å"}, "shortest_distances_of_other_pairs_Å": {"Sr–Fe": 3.47, "Sr–Hf": 3.47, "Fe–Cm": 3.47, "Cm–Hf": 3.47}, "lowest_mixture_of_other_formulas": [{"formula": "FeCmO3", "space_group": "Pnma", "share_of_atoms": 0.5, "formation_energy_eV_per_atom": -2.718, "structure_is_by_analogy": true}, {"formula": "SrHfO3", "space_group": "Pnma", "share_of_atoms": 0.5, "formation_energy_eV_per_atom": -3.741, "structure_is_from": "the Materials Project"}], "energy_above_that_mixture_meV_per_atom": 177}, "structure": {"cell": {"a": 8.01}, "sites": [["Sr", "4a", 0, 0, 0], ["Fe", "4c", 0.25, 0.25, 0.25], ["Cm", "4b", 0.5, 0.5, 0.5], ["Hf", "4d", 0.75, 0.75, 0.75], ["O", "24g", 0.0037, 0.25, 0.25]], "relaxed_in": "r²SCAN+U (U = 2.5 eV on Fe)", "before_relaxation": {"source": "a guess, made by putting other elements into another crystal's structure, with its cell estimated from like compounds, by learned potentials and a fit to DFT's volumes", "space_group": "F-43m", "cell": {"a": 7.98}, "sites": [["Sr", "4a", 0, 0, 0], ["Fe", "4c", 0.25, 0.25, 0.25], ["Cm", "4b", 0.5, 0.5, 0.5], ["Hf", "4d", 0.75, 0.75, 0.75], ["O", "24g", 0.0034, 0.25, 0.25]]}}, "notes_on_the_results": {"notes": ["Through its 12 O, Sr shares faces with 4 Fe, 6 Cm and 4 Hf, and corners with 12 Sr. Through its 6 O, Fe shares faces with 4 Sr and 4 Cm, and corners with 6 Hf. Through its 12 O, Cm shares faces with 6 Sr, 4 Fe and 4 Hf, and corners with 12 Cm. Through its 6 O, Hf shares faces with 4 Sr and 4 Cm, and corners with 6 Fe.", "The formation energy is relative to fcc Sr (ferromagnetic in r²SCAN, unlike the real metal; the moments lower that metal by about 8 meV per Sr atom), Fe's fitted energy, antiferromagnetic distorted double hcp Cm, hcp Hf and O₂'s fitted energy.", "The relaxed crystal is itself among the listed phases, one built by analogy with a form of SrSmFeHfO₆.", "Occupations of the d shells' natural orbitals, out of 1 for each spin, with U = 2.5 eV on Fe: Fe, majority 1.00 × 3, 0.99 × 2 and minority 0.25 × 2, 0.09 × 3."]}, "run_times": {"relaxation_and_ground_state": ["r²SCAN+U single point, 10 runs (spin-polarised): from 10 s (10 atoms, 4×4×4 k-mesh, light settings) to 1.8 min (40 atoms, 16 k-points, light settings) on 4 vCPUs (Intel Xeon), summing to 6.6 min.", "r²SCAN+U single point (20 atoms, 256 k-points, spin-polarised): 30 s on 16 vCPUs (AMD EPYC).", "r²SCAN+U relaxation (10 atoms, 4×4×4 k-mesh, spin-polarised, 5 steps): 81 s on 4 vCPUs (Intel Xeon).", "r²SCAN+U single point with band energies, 2 runs (20 atoms, 256 k-points, spin-polarised): 2.2 min (bands at 46 k-points) and 2.2 min (bands at 33 k-points) on 16 vCPUs (Intel Xeon).", "r²SCAN+U single point with band energies (20 atoms, 36 k-points, bands at 8 k-points, spin-polarised): 79 s on 4 vCPUs (Intel Xeon).", "r²SCAN+U+SOC single point with band energies, 2 runs (20 atoms, 36 k-points): 73 s (bands at 8 k-points) and 33 min (with a search for the band edges over many further k-points) on 16 vCPUs.", "Together these used 11 vCPU-hours."]}}